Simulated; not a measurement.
{"property": "capture of carriers at a defect's level", "host": "cubic BN", "formula": "BN", "space_group": "F-43m", "defect": "N on a site of B", "symbol": "N_B", "level": "(+2/+1)", "series": ["Capture at the levels of N_B in cubic BN", "Capture at the (+2/+1) level of N_B in cubic BN, alone and with a neighbouring defect", "Capture at the (+2/+1) level of defects on a site of B in cubic BN", "Capture at the (+2/+1) level of N on a cation's site, in several hosts"], "method": "Every value is calculated by DFT, and not measured, in our plane-wave PAW DFT code. Each is under its method's name: the screened hybrid HSE06; DD-r²SCAN, which is r²SCAN with a share of 1/ε∞ = 0.224 of unscreened exact exchange; the middle-range hybrid HISS; or plain r²SCAN, whose gap is too narrow. The cell has 216 sites, on r²SCAN's lattice, with one mean-value k-point and smooth cutoffs centred on 480 eV (HSE06 and HISS) and 510 eV (DD-r²SCAN and r²SCAN). Each charge's start came from a search of many sites, shapes and spins in r²SCAN and HSE06. HSE06 relaxed those starts. To find two states that a downhill path joins, one charge's structure is then given the other charge and relaxed. Each method relaxed both states at those spins, and followed each along the line through the minima, with closed shells kept unpolarised. Lower electronic states were searched for at both minima's structures, and not at the other points. The points take a looser SCF tolerance than the default, which moved a test's energy by under 0.2 meV. Where the carrier leaves its orbital on the defect, the difference of the two curves is extended as a straight line. Levels have Kumagai and Oba's correction (Phys. Rev. B 89, 195205), and count from that method's own band edges. The ions beyond the cell are added, as a second vibration that a point charge displaces, to the relaxation energies, Huang–Rhys factors, light, barriers and cross-sections. Cross-sections follow Alkauskas, Yan and Van de Walle (Phys. Rev. B 90, 075202), on each method's anharmonic curves. All take HSE06's electron–phonon coupling with the bands within 26 meV of the edge, uncorrected for the cell's charge, and a point charge's Sommerfeld factor at HSE06's harmonic mean mass. That analysis is by our own code. There is no spin–orbit coupling, dispersion term, vibrational entropy or narrowing of the gap by vibrations.", "lab_check": {"result": "This kind missed most of the marks that were set before it was compared with measurements. Only its levels passed. The figures are HSE06's, mostly for Si, Ge and GaN, and no gate oxide or silicon nitride was checked.", "levels": "Passed in HSE06 and DD-r²SCAN, and missed in the other two. 55 of 57 were found, and missed by 0.13 eV on average (10% of the gap), and by up to 0.67. DD-r²SCAN's missed by 0.13, HISS's by 0.18 and r²SCAN's by 0.28. Differences within a host missed by 0.14 eV, which is 90% of their mean size, though those over 0.2 eV had the right sign in 93% of pairs. The only three in oxides (Ga₂O₃ and ZnO) were all about 0.4 eV too shallow (34 to 71% of their depth). HSE06's gaps of GaN and AlN are 8% too narrow, and the other hybrids' 5 to 16% too wide. Oxides' gaps may be further off.", "relaxation_energies": "Missed. 20 were too large by 0.17 eV on average (53% of the measured mean), as an offset and not a factor, and the other hybrids' were larger still. In GaN about 0.07 eV of that comes from how the measured ones are defined. Changes within a host were good to 28%, and those over 0.1 eV had the right sign in 96% of pairs. Ten phonon energies were 37% too low, largely as they leave out the ions beyond the cell.", "light": "Missed. All 16 energies were too low, by 0.45 eV on average (17%; DD-r²SCAN's missed by 12% and HISS's by 11%) and by up to 1.3 in ZnO, though changes over 0.2 eV within a host all had the right sign. Ten widths in GaN were within 11% on average, but their order was unreliable.", "cross_sections": "Missed badly. 30 of 44 got a value. The 16 that release under three times their relaxation energy were off by a median factor of 10, and by up to 10⁵. The other 14 were off by a median factor of about 6,000, and by up to 10¹⁰ or more, nearly all too low, as were all 7 at attractive centres.", "barriers": "Missed. The cross-sections' own had a value for only 11, which missed by 0.02 eV on average, or as much as their size. Of the 16 classical barriers on the curves, 8 were under 0.1 eV, and the rest were 0.12 to 2.3 eV. So a high barrier or a small cross-section here doesn't show that the real capture is slow."}, "known_error": "A random sample, of 69 levels of 25 defects, was repeated in HSE06 in a cell about twice as large, at one k-point. In gaps over 2 eV the levels moved by 0.3% of the gap on average, the relaxation energies by 1.5% of their mean and the barriers by 5% of theirs. In narrower gaps those were 1.3%, 7% and 27%, the last mostly in a few cases. Cross-sections typically moved under twofold, but at worst by over 10⁵ (in Ge). By the later, fuller set of those repeats, about one in nine distances between the minima, and one in seven Huang–Rhys factors, moved by 10% or more. Searching 26 crossings in all coordinates changed their barriers by about 20% of their mean, and lowered 5 by over 0.1 eV. In a small cell, VASP's HSE06 repeated 172 sums of the two relaxation energies to 0.3% of their mean in the wider gaps, and to 0.5% in the narrower. In one more it ended in another electronic state, and was 55% higher. A barrier that rests on an extended curve is rough. Searching 47 defects again, with three times the random moves, found a state that was over 0.1 eV lower at 5 of their 154 stable charges (3%), all in oxides.", "definitions": "Q is the mass-weighted distance along the straight line from the higher charge's minimum (x = 0) to the lower's (x = 1). A charge's relaxation energy is its energy at the other's structure above its own minimum. Its phonon energy is from the cell's curvature along Q about that minimum, and its Huang–Rhys factor counts the phonons in its relaxation. A barrier on the curves is the least classical energy at which the two states meet, with the carrier at its band's edge. Tunnelling or a crossing off the line can make a real activation energy far lower, and a repulsive centre's field adds to it. Marcus's is (released − λ)²/4λ, for the mean relaxation energy λ, where the two are within twofold. A capture is inverted if it releases more than the final charge's relaxation energy. Light's energies are vertical ones, between the level and that band's edge. They're given where they lie in the gap and both charges keep the carrier on the defect, and don't show that it glows. A width is at half height, for a Gaussian. It takes one vibration along the line for all those in the cell, and so is narrower than they would give wherever soft and stiff ones both take part. A cross-section is for direct capture by many phonons alone, into one final structure, and is the coefficient over √(3kT/m), with the density-of-states mass. It leaves out capture through excited or hydrogen-like states, other vibrations, Auger capture and light, so a real one can be far larger. The carrier is taken to be in its band, though many oxides trap holes by themselves. A host's atom between the sites, with an empty site beside it, has sometimes just swung aside by about 1 Å, with its bonds whole. A small v is a vacancy.", "notes_with_values_in_HSE06_unless_they_name_another_method": ["Some of these results are doubtful; see the notes after them."], "band_gap_eV": {"HSE06": 5.79, "DD-r²SCAN": 6.68, "HISS": 6.65, "r²SCAN": 5.0}, "level_above_valence_band_eV": {"HSE06": 1.46, "DD-r²SCAN": 1.73, "HISS": 1.83, "r²SCAN": 0.82}, "distance_between_the_minima_u½Å": {"HSE06": 1.7, "DD-r²SCAN": 1.71, "HISS": 1.76, "r²SCAN": 1.66}, "longest_move_of_an_atom_Å": {"HSE06": 0.3, "DD-r²SCAN": 0.31, "HISS": 0.32, "r²SCAN": 0.29}, "part_of_each_relaxation_energy_from_ions_beyond_the_cell_eV": 0.15, "states": [{"charge": 2, "net_spin_μB": 0, "structure_in_HSE06": "One N lies on a 4-fold site of B, with 4 N at 1.50 Å.", "relaxation_energy_eV": {"HSE06": 1.46, "DD-r²SCAN": 1.5, "HISS": 1.73, "r²SCAN": 1.17}, "phonon_energy_meV": {"HSE06": 86, "DD-r²SCAN": 86, "HISS": 93, "r²SCAN": 77}, "Huang_Rhys_factor": {"HSE06": 16.0, "DD-r²SCAN": 17.0, "HISS": 18.0, "r²SCAN": 14.0}}, {"charge": 1, "net_spin_μB": 1, "structure_in_HSE06": "One N lies on a 4-fold site of B, with 3 N at 1.46 Å.", "relaxation_energy_eV": {"HSE06": 2.9, "DD-r²SCAN": 3.06, "HISS": 3.48, "r²SCAN": 2.51}, "phonon_energy_meV": {"HSE06": 85, "DD-r²SCAN": 86, "HISS": 85, "r²SCAN": 85}, "Huang_Rhys_factor": {"HSE06": 33.0, "DD-r²SCAN": 35.0, "HISS": 40.0, "r²SCAN": 29.0}}], "electron_capture": {"reaction": "N_B(+2) + e⁻ → N_B(+1)", "centre": "attractive", "energy_released_eV": {"HSE06": 4.33, "DD-r²SCAN": 4.95, "HISS": 4.82, "r²SCAN": 4.17}, "barrier_rests_on_an_extended_curve_in": "HSE06, DD-r²SCAN and HISS", "barrier_on_the_curves_eV": {"HSE06": "0.1 to 0.4, by where the extension begins", "DD-r²SCAN": "0.2 to 0.7, by where the extension begins", "HISS": "0.1 to 0.5, by where the extension begins", "r²SCAN": "not found, as the level stops moving"}, "Marcus's_barrier_eV": {"HSE06": 0.53}, "emitted_light_eV": {"HSE06": 1.43, "DD-r²SCAN": 1.89, "HISS": 1.34, "r²SCAN": 1.66}, "absorbed_light_that_frees_the_carrier_eV": {"HSE06": 5.79, "DD-r²SCAN": 6.45, "HISS": 6.55}, "no_cross_section": "The curves give none."}, "hole_capture": {"reaction": "N_B(+1) + h⁺ → N_B(+2)", "centre": "repulsive", "energy_released_eV": {"HSE06": 1.46, "DD-r²SCAN": 1.73, "HISS": 1.83, "r²SCAN": 0.82}, "barrier_on_the_curves_eV": {"HSE06": 0.0, "DD-r²SCAN": 0.02, "HISS": 0.0, "r²SCAN": 0.06}, "Marcus's_barrier_eV": {"HSE06": 0.06}, "emitted_light_eV": {"DD-r²SCAN": 0.23, "HISS": 0.11}, "absorbed_light_that_frees_the_carrier_eV": {"HSE06": 4.36, "DD-r²SCAN": 4.79, "HISS": 5.31, "r²SCAN": 3.34}, "no_cross_section": "No usable electron–phonon coupling was obtained."}, "agreement_between_methods": {"the_level_lies": {"in the gap's lower half": "HSE06, DD-r²SCAN, HISS and r²SCAN"}, "the_electron's_capture_is": {"inverted": "HSE06, DD-r²SCAN, HISS and r²SCAN"}, "the_hole's_capture_is": {"inverted": "HSE06, DD-r²SCAN and HISS", "not inverted": "r²SCAN"}, "range_of_λ_among_the_hybrids_as_percent_of_its_mean": 18}, "atoms_in_HSE06": {"orbital_that_takes_the_carrier": "By Löwdin's projections at x = 0.5 and one k-point, which can make like atoms differ, it has 46% on N3 (mostly p) and 33% on N1 (mostly p), and 1% on the half of the atoms that is furthest from the defect.", "bonds_and_near_distances_that_change_most_Å_from_+2_to_+1": ["N3–N1 1.501 → 2.028", "B1–N3 1.631 → 1.510", "N3–B3 1.631 → 1.510", "B5–N3 1.631 → 1.510", "N2–B4 1.631 → 1.574", "B2–N4 1.631 → 1.574"], "columns": "atom | place at x = 0, in Å from the defect's middle | move to x = 1, in Å | moments at x = 0 and 1, in μB | Bader charges likewise", "nearest_atoms": ["N1 | 0.00 0.00 0.00 | -0.13 -0.13 -0.13 | 0.00 0.27 | 0.09 -0.02", "N2 | 0.87 -0.87 -0.87 | -0.05 -0.04 -0.04 | 0.00 0.01 | -1.34 -1.42", "N3 | 0.87 0.87 0.87 | 0.18 0.18 0.18 | 0.00 0.48 | -1.34 -1.80", "N4 | -0.87 0.87 -0.87 | -0.04 -0.05 -0.04 | 0.00 0.01 | -1.34 -1.42", "N5 | -0.87 -0.87 0.87 | -0.04 -0.04 -0.05 | 0.00 0.01 | -1.34 -1.42", "B1 | -0.04 1.82 1.82 | 0.07 0.01 0.01 | 0.00 0.02 | 2.24 2.25", "B2 | -1.82 -0.04 -1.82 | -0.02 0.00 -0.02 | 0.00 0.01 | 2.24 2.24", "B3 | 1.82 -0.04 1.82 | 0.01 0.07 0.01 | 0.00 0.02 | 2.24 2.25", "B4 | -0.04 -1.82 -1.82 | 0.00 -0.02 -0.02 | 0.00 0.01 | 2.24 2.24", "B5 | 1.82 1.82 -0.04 | 0.01 0.01 0.07 | 0.00 0.02 | 2.24 2.25"]}, "curves_in_HSE06": {"columns": "x | Q in u½Å | the cell's energy in eV above its own minimum, of N_B(+2) | of N_B(+1). Brackets mark a point that the curve leaves out, as one charge's electrons are changing their state there or before it, and a dash one that wasn't obtained.", "points": ["-0.71 | -1.20 | 2.681 | (5.766)", "-0.57 | -0.97 | 1.465 | (4.523)", "-0.41 | -0.71 | 0.645 | (3.647)", "-0.28 | -0.47 | 0.250 | (3.206)", "0.00 | 0.00 | 0.000 | (2.748)", "0.25 | 0.43 | 0.125 | 1.729", "0.50 | 0.85 | 0.419 | 0.724", "0.75 | 1.28 | 0.819 | 0.168", "1.00 | 1.70 | 1.307 | 0.000", "1.22 | 2.09 | 1.827 | 0.118", "1.51 | 2.58 | 2.618 | 0.573", "1.82 | 3.10 | 3.639 | 1.375", "2.15 | 3.67 | (4.988) | 2.579"]}, "host_crystal": {"primitive_cell_Å": ["1.8049 -1.8049 0.0000", "-1.8049 0.0000 -1.8049", "1.8049 1.8049 0.0000"], "supercell_matrix": [[-3, 0, 3], [-3, 0, -3], [-3, -6, -3]], "nearest_image_Å": 10.8, "means_over_directions_in_r²SCAN": {"optical_permittivity": 4.46, "static_permittivity": 6.93, "mean_longitudinal_optical_phonon_meV": 161}, "masses_of_one_band_and_valley_in_HSE06": {"electron": {"density_of_states": 0.41, "harmonic_mean": 0.37}, "hole": {"density_of_states": 1.0, "harmonic_mean": 0.49}}}, "notes_on_the_results": {"notes_with_values_in_HSE06_unless_they_name_another_method": ["In HSE06, DD-r²SCAN, HISS and r²SCAN the carrier changes its orbital on the defect between the minima. The curves keep to one orbital, so barriers beyond that change are less sure.", "In r²SCAN the level stops moving along the line before it reaches the conduction band. An excited state, which an extended curve may follow, or other motions could still take it there, so this doesn't show that electrons are captured slowly."]}, "run_times": ["HSE06 relaxation and search for lower electronic states in our DFT code, 3 runs (216 atoms): 15 to 18 s each on one H100.", "HSE06 in our DFT code: both charges' relaxations, the points of both curves, and the searches for lower electronic states (216 atoms): 142 s on one H100.", "HSE06 relaxation of the perfect supercell, and band edges in the primitive cell, in our DFT code (216 atoms): 10 s on one H100.", "HSE06 electron–phonon couplings with the band edges in our DFT code (216 atoms): 80 s on one H100.", "DD-r²SCAN in our DFT code: both charges' relaxations, the points of both curves, and the searches for lower electronic states (216 atoms): 152 s on one H100.", "DD-r²SCAN relaxation of the perfect supercell, and band edges in the primitive cell, in our DFT code (216 atoms): 12 s on one H100.", "HISS in our DFT code: both charges' relaxations, the points of both curves, and the searches for lower electronic states (216 atoms): 187 s on one H100.", "HISS relaxation of the perfect supercell, and band edges in the primitive cell, in our DFT code (216 atoms): 22 s on one H100.", "r²SCAN in our DFT code: both charges' relaxations, the points of both curves, and the searches for lower electronic states (216 atoms): 507 s on 32 vCPUs (AMD EPYC 9755).", "r²SCAN relaxation of the perfect supercell, and band edges in the primitive cell, in our DFT code (216 atoms): 12 s on 32 vCPUs (AMD EPYC 9755)."]}